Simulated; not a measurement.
{"material": "amorphous Hf₅₁Al₄₉ oxynitride with 12% N", "nominal_atomic_percent": {"Al": 18.45, "Hf": 19.2, "N": 7.48, "O": 54.86}, "how_its_cells_were_made": "The learned potential PET-MAD-S 1.6 cooled 6 melts of about 100 atoms (starting temperature 4000 to 4500 K) at 88 to 99 K/ps, with its pressure corrected to DFT's, to 45% of their starting temperature, and then to 300 K in a few ps. VASP, in r²SCAN+rVV10 without spin, then relaxed each glass's atoms and volume at 0 K. Springs kept the hot anions from pairing. So fast a quench leaves more disorder than a real glass has, and the composition may really crystallise or unmix.", "cell": "Number 2 of 6. One cell's values scatter about the glass's.", "atoms_in_the_cell": {"Al": 18, "Hf": 20, "N": 8, "O": 55}, "structure": {"method": "A learned potential's quench, last relaxed in r²SCAN+rVV10 by our DFT code.", "cubic_cell_side_angstrom": 10.561, "positions_angstrom": {"Al": [[5.48, 6.91, 5.72], [8.18, 6.87, 7.06], [4.57, 4.95, 3.46], [9.72, 6.7, 2.07], [0.1, 1.41, 7.5], [4.3, 3.79, 5.89], [4.98, 2.42, 0.27], [9.93, 4.35, 6.45], [7.43, 7.75, 9.73], [2.81, 8.81, 7.27], [4.43, 9.42, 4.68], [4.96, 9.72, 9.61], [8.93, 2.73, 8.9], [7.27, 0.45, 9.7], [6.63, 4.71, 7.83], [5.45, 0.13, 1.93], [3.74, 1.83, 3.26], [5.64, 5.14, 0.52]], "Hf": [[1.4, 4.22, 3.74], [5.89, 1.55, 7.31], [2.19, 9.86, 0.16], [2.2, 5.84, 6.62], [8.28, 5.19, 4.08], [2.32, 1.23, 5.81], [7.87, 1.35, 4.22], [1.91, 7.45, 3.3], [0.65, 2.25, 0.33], [4.61, 7.72, 1.8], [0.41, 7.26, 8.84], [0.3, 0.52, 3.34], [2.13, 5.2, 0.64], [8.1, 2.69, 1.59], [8.86, 5.31, 10.29], [9.65, 9.79, 0.33], [10.42, 9.01, 5.65], [7.62, 8.49, 4.08], [4.4, 6.54, 8.81], [3.0, 2.99, 8.8]], "N": [[1.18, 8.0, 6.96], [9.37, 3.32, 0.07], [0.62, 9.03, 9.77], [0.69, 0.25, 1.36], [8.97, 10.1, 4.06], [8.85, 6.99, 8.76], [0.41, 0.34, 6.07], [1.97, 1.78, 3.88]], "O": [[8.75, 5.18, 1.97], [3.81, 3.9, 0.2], [3.89, 7.37, 6.9], [1.34, 3.57, 1.75], [6.72, 0.87, 5.67], [6.83, 1.12, 2.62], [5.54, 5.76, 2.26], [2.33, 1.29, 10.05], [0.18, 6.01, 10.53], [5.85, 8.64, 5.32], [0.98, 9.08, 3.93], [5.92, 10.4, 8.32], [2.37, 6.41, 9.03], [4.51, 5.51, 5.16], [1.46, 3.81, 9.79], [10.16, 1.3, 9.16], [9.58, 1.98, 2.92], [4.82, 2.25, 9.06], [0.48, 5.29, 7.4], [8.14, 4.35, 8.62], [4.26, 1.62, 1.64], [9.22, 8.13, 1.25], [8.4, 0.92, 0.54], [3.33, 9.38, 8.88], [0.76, 6.05, 2.37], [5.61, 5.02, 9.23], [4.17, 6.38, 0.3], [3.85, 7.98, 3.72], [6.82, 6.51, 4.52], [6.39, 6.44, 7.23], [1.68, 2.15, 7.5], [6.01, 3.61, 6.65], [2.46, 7.98, 1.43], [3.27, 9.93, 5.95], [4.46, 0.2, 3.6], [10.17, 4.24, 4.66], [4.28, 9.51, 0.79], [1.52, 6.18, 4.79], [8.56, 8.26, 6.07], [9.6, 2.78, 7.15], [3.63, 4.63, 7.58], [7.98, 9.41, 9.72], [2.41, 3.95, 5.5], [4.06, 2.05, 6.49], [5.85, 0.56, 0.15], [4.5, 3.26, 4.0], [6.19, 8.93, 2.47], [7.13, 6.32, 0.23], [3.0, 5.36, 2.73], [9.17, 7.13, 3.71], [5.67, 8.05, 9.48], [6.38, 3.47, 0.77], [8.52, 5.37, 6.18], [7.58, 3.39, 3.66], [7.51, 1.78, 8.58]]}}, "density": {"method": "The volume that VASP's r²SCAN+rVV10 gave after the learned potential's quench.", "known_error": "It was 4% from the measured density (root mean square) in 45 oxide glasses and dense films.", "g_per_cm3": 7.11}, "thermal_conductivity": {"method": "Calculated by the harmonic theory of Allen and Feldman, in r²SCAN+rVV10 without spin, by our plane-wave PAW DFT code. That relaxed the cell's atoms again at its volume, to 0.003 eV/Å, and found its force constants by perturbation theory, at 500 eV and Γ. They were interpolated to 4×4×4 wavevectors, with the long-ranged forces of the Born charges. A mode's diffusivity sums its couplings to the others by the heat flux, and we gave that sum's delta function a Gaussian's standard deviation of 1.3 meV, which is four spacings of the lower half of the modes. The modes have Bose–Einstein statistics, and the structure is frozen at every temperature. Anharmonicity, the long free paths of sound waves, any electrons' heat and a film's interfaces are left out.", "known_error": "It usually reads low, and it failed its check on films. For about 55 bulk oxide glasses at room temperature, it gave a median 0.8 of the measured value, and 0.65 to 1.1 for eight in ten. About a quarter of those were measured as diffusivities, which we multiplied by our own heat capacities. For 19 oxide and nitride films the median was 0.8 too, but that range was 0.5 to 1.6, and it predicted the changes between one laboratory's films no better than assuming none. In–Zn and In–Ga–Zn oxides read 0.45 to 0.75, and no oxide of Hf or Zr could be checked. Other temperatures are nearly unchecked, and the cold values can be much lower still, as Si₃N₄'s was at 100 K.", "cautions": ["Some of these results are doubtful; see the notes after them."], "at_300_k_w_per_m_k": 0.885, "along_x_y_and_z_at_300_k_w_per_m_k": [0.87, 0.907, 0.879], "by_temperature_w_per_m_k": {"100 K": 0.385, "150 K": 0.56, "200 K": 0.7, "250 K": 0.806, "300 K": 0.885, "400 K": 0.987, "500 K": 1.05, "600 K": 1.08}, "notes_on_the_results": {"cautions": ["In this cell, some interpolated modes away from Γ are imaginary, and are left out."]}}, "dielectric_response": {"method": "Perturbation theory in r²SCAN+rVV10 by our DFT code, on a shifted 2×2×2 mesh, with the ions' part from the harmonic modes at Γ. One soft mode can dominate that part in a cell.", "known_error": "These weren't themselves checked against measurements. In 356 oxide cells both constants were a median 2% above those of a method in VASP, whose static constant erred by about 25% against measured oxides. That one was 1.6 to 1.8 times too high for five of nine films with much La or Zr, and only 0.4 to 0.6 of the four highest measured constants, those of Nb₂O₅, SrTa₂O₆, LaLuO₃ and a bismuth borate.", "electronic_dielectric_constant": 4.06, "static_dielectric_constant": 17.9, "mean_born_charges_e": {"Al": 2.95, "Hf": 4.75, "N": -2.89, "O": -2.27}}, "run_times": ["r²SCAN+rVV10 relaxation, perturbation theory with a field and Allen–Feldman sums in our DFT code (101 atoms): 770 s on 16 vCPUs (AMD EPYC)."]}